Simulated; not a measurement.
{"formula": "AgScS2", "space_group": "P-3m1", "property": "band gap", "method": {"name": "HSE06, without phonons or spin–orbit coupling, but for the values that name the coupling", "program": "dft", "known_error": "In our tests on 80 compounds of Cu or Ag, HSE06 missed the measured gap by 0.35 eV on average, and was usually too narrow."}, "structure": {"cell": {"a": 3.718, "c": 6.434}, "sites": [["Ag", "1a", 0, 0, 0], ["Sc", "1b", 0, 0, 0.5], ["S", "2d", "1/3", "2/3", 0.2739]], "relaxed_in": "r²SCAN", "starting_structure": "a calculated one from the Open Quantum Materials Database"}, "values": {"band_gap_eV": 1.93, "gap_type": "indirect", "valence_top_at": "A", "conduction_bottom_at": "L", "least_direct_gap_eV": 2.34, "least_direct_gap_at": "L", "band_gap_with_spin_orbit_eV": 1.91}, "ground_state": {"method": "r²SCAN", "program": "dft", "energy_above_hull_meV_per_atom": 0, "band_gap_eV": 1.28, "magnetic_order": "none"}, "notes_on_the_results": {"notes": ["The gap with spin–orbit coupling is HSE06's, less the 0.02 eV that the coupling takes from the gap in r²SCAN on this structure."]}, "run_times": {"this_property": ["HSE06 single point with band energies (4 atoms, 243 k-points, bands at 4 k-points): 12 s on 16 vCPUs (AMD EPYC).", "r²SCAN+SOC single point with band energies (4 atoms, 144 k-points, with a search for the band edges over many further k-points): 5 s on 4 vCPUs (AMD EPYC).", "Together these used 3.5 vCPU-minutes.", "Of these, the runs added for a study of the band edges with spin–orbit coupling (methods run: r²SCAN+SOC) used 20 vCPU-seconds.", "A calculation may also rest on runs that weren't added for it."]}}